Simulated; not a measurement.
{"formula": "BaGe2O2N2", "space_group": "Pbcn", "property": "spin–orbit splittings at the band edges", "method": {"name": "r²SCAN with spin–orbit coupling", "program": "dft", "known_error": "In our tests on 11 semiconductors with no atom heavier than tellurium, r²SCAN's split-off energies were typically 5% under the measured ones (in Carrier and Wei, arXiv:cond-mat/0403409), while its gaps are usually too narrow, and its spin splittings have had only one test against measurement (Sakano et al., arXiv:1205.3005)."}, "notes": ["The bands, and so the gap, were made self-consistent with spin–orbit coupling, with no atom moved.", "The crystal has an inversion, which with time reversal keeps every level twofold, so no band's spins are split.", "Coordinates of k are in the reciprocal axes of the conventional cell.", "The remaining notes are on the crystal's structure and ground state.", "The gap in r²SCAN is typically 20 to 30% too narrow, by our tests."], "values": {"r²SCAN_gap_without_the_coupling_eV": 3.89, "r²SCAN_gap_with_the_coupling_eV": 3.9, "valence_top_at": "near k = (0, 0.12, 0)", "conduction_bottom_at": "Γ", "valence_spin_splitting_meV": 0, "valence_spin_splitting_coefficient_α_eV_Å": 0, "conduction_spin_splitting_meV": 0, "conduction_spin_splitting_coefficient_α_eV_Å": 0}, "structure": {"cell": {"a": 14.937, "b": 5.467, "c": 5.028}, "sites": [["Ba", "4c", 0, 0.2385, 0.25], ["Ge", "8d", 0.1966, 0.3307, 0.691], ["O", "8d", 0.0873, 0.2419, 0.7561], ["N", "8d", 0.2115, 0.3572, 0.3266]], "relaxed_in": "r²SCAN", "starting_structure": "a guess, made by putting other elements into another crystal's structure, and relaxing or resizing it with learned potentials"}, "ground_state": {"method": "r²SCAN", "program": "dft", "energy_above_hull_meV_per_atom": 1, "magnetic_order": "none"}, "notes_on_the_results": {"notes": ["Without the coupling, the conduction edge at Γ has three levels within 169 meV. With it, the second pair of levels there lies 78 meV higher than the first, and the third 166 meV higher. The closest fit to one threefold level has a split-off energy of under 1 meV. That doesn't count as a value, since unrelated levels can fit so small an energy by chance.", "Without the coupling, the valence edge isn't a threefold level that lies clear of the other bands, so it gets no split-off energy."]}, "run_times": {"this_property": ["r²SCAN+SOC single point with band energies (28 atoms, 24 k-points, with a search for the band edges over many further k-points): 31 s on 16 vCPUs (AMD EPYC)."]}}